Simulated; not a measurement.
{"formula": "NiSiAsO", "space_group": "P4/nmm", "property": "plasma frequency and Fermi velocity", "method": {"name": "r²SCAN", "program": "The DFT code and BoltzTraP2 26.3.1", "known_error": "In our tests on 28 metals, its plasma frequencies missed the measured ones by 13% in the median and were mostly too high, most of all in the magnets Fe and FeSn, at 1.7 and 2.6 times the measured."}, "notes": ["BoltzTraP2 interpolated the bands from 440 irreducible k-points. The sums over the Fermi surface are at 300 K, without spin–orbit coupling. The plasma frequency is Drude's, unscreened. All electrons are taken to have one mean free path λ, which isn't calculated. Correlations that make electrons heavier are left out."], "values": {"plasma_frequency_eV": 3.87, "rms_fermi_velocity_1e5_m_per_s": 4.02, "resistivity_times_mean_free_path_1e-16_ohm_m2": 14.5, "lowest_plasma_frequency_eV": 1.95, "highest_plasma_frequency_eV": 4.53, "resistivity_times_mean_free_path_along_best_axis_1e-16_ohm_m2": 11.2, "resistivity_times_mean_free_path_along_worst_axis_1e-16_ohm_m2": 36.4}, "structure": {"origin_choice": 2, "cell": {"a": 3.392, "c": 9.514}, "sites": [["Ni", "2a", 0.75, 0.25, 0], ["Si", "2c", 0.25, 0.25, 0.3964], ["As", "2c", 0.25, 0.25, 0.8298], ["O", "2b", 0.75, 0.25, 0.5]], "relaxed_in": "r²SCAN", "starting_structure": "a calculated one from the Open Quantum Materials Database"}, "ground_state": {"method": "r²SCAN", "program": "dft", "energy_above_hull_meV_per_atom": 782, "magnetic_order": "none"}, "notes_on_the_results": {"notes": ["The plasma frequency is 4.53 eV in the ab plane and 1.95 along c, with a root mean square of 3.87. On their own k-mesh, these sums have 0.48 states per eV and atom at the Fermi level.", "The resistivity times λ is 11.2 × 10⁻¹⁶ Ω m² in the ab plane and 36.4 along c, with a harmonic mean of 14.5."]}, "run_times": {"this_property": ["r²SCAN single point with band energies, 2 runs (8 atoms, 384 k-points): 17 s (bands at 84 k-points) and 18 s (bands at 192 k-points) on 4 vCPUs (Intel Xeon).", "r²SCAN single point with band energies, 3 runs (8 atoms, 384 k-points): from 5 s (bands at 440 k-points) to 14 s (bands at 320 k-points) on 16 vCPUs, summing to 24 s.", "BoltzTraP2, band interpolation and Boltzmann transport, 3 runs (8 atoms, 7 bands): from 4 s (84 irreducible k-points) to 6 s (440 irreducible k-points) on 4 vCPUs (AMD EPYC), summing to 15 s.", "Together these used 9.7 vCPU-minutes."]}}